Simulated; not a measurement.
{"formula": "BaNdSn2S6", "space_group": "Pmc2_1", "property": "surface energy and band edges", "of": {"face": "(0 1 0)", "termination": "S, with S at 0.57 Å and Ba at 1.30 Å beneath it as cut"}, "method": {"name": "r²SCAN on a slab, with HSE06 for the band edges that are marked so", "program": "our DFT code", "known_error": "In our tests on ten faces, ionisation energies were on average 0.4 eV off in HSE06 and 0.8 in r²SCAN, and up to 1.1 and 1.7 too low (MgO), and seven faces' affinities 0.3 and 0.4 eV off on average, and up to 0.9 and 1.2; the surface energy is untested."}, "notes": ["The band edges are the crystal's own, and leave out the face's states in the gap.", "The cut breaks 12.4 Ba–S (3.19 to 3.45 Å) and 4.1 Nd–S (3.14 Å) bonds per nm², for the two new faces together.", "The band edges leave out the 4f levels of Nd, which may really lie in the gap and set the ionisation energy or the affinity.", "The slab is bare and stoichiometric. A learned potential (PET-OMat) chose its cut and starting positions, from which r²SCAN relaxed it, with its middle held. A reconstruction may have been missed.", "The values leave out spin–orbit coupling.", "The remaining notes are on the crystal's structure and ground state.", "Nd is calculated as trivalent, with its 4f electrons held in the core, so their moment and levels are left out. Its PAW file is pslibrary's, regenerated with an added f projector that was set by agreement with VASP.", "The ground state's values with spin–orbit coupling are our DFT code's without it, plus the changes that VASP finds in r²SCAN, since our DFT code can't add it with our PAW files that hold 4f electrons in the core."], "structure": {"cell": {"a": 4.021, "b": 20.205, "c": 12.032}, "sites": [["Ba", "2a", 0, 0.0792, 0], ["Ba", "2a", 0, 0.3644, 0.4365], ["Nd", "2a", 0, 0.1216, 0.365], ["Nd", "2a", 0, 0.4197, 0.059], ["Sn", "2a", 0, 0.2517, 0.776], ["Sn", "2b", 0.5, 0.0901, 0.6748], ["Sn", "2b", 0.5, 0.2496, 0.1852], ["Sn", "2b", 0.5, 0.4238, 0.7349], ["S", "2a", 0, 0.0149, 0.7397], ["S", "2a", 0, 0.1653, 0.6028], ["S", "2a", 0, 0.2582, 0.0645], ["S", "2a", 0, 0.4924, 0.78], ["S", "2b", 0.5, 0.043, 0.4779], ["S", "2b", 0.5, 0.1228, 0.1875], ["S", "2b", 0.5, 0.1593, 0.8472], ["S", "2b", 0.5, 0.2317, 0.3867], ["S", "2b", 0.5, 0.3181, 0.6357], ["S", "2b", 0.5, 0.3639, 0.9157], ["S", "2b", 0.5, 0.3726, 0.2206], ["S", "2b", 0.5, 0.4761, 0.539]], "relaxed_in": "r²SCAN", "starting_structure": "a measured one from the Crystallography Open Database", "slab": {"atoms": 80, "thickness_A": 40.4, "surface_cell": {"a": 4.02, "b": 12.03, "gamma": 90.0}}}, "values": {"surface_energy_J_per_m2": 0.54, "ionisation_energy_eV": 5.55, "electron_affinity_eV": 4.99, "ionisation_energy_hse06_eV": 5.84, "electron_affinity_hse06_eV": 4.87, "gap_at_face_eV": 0.46, "filled_surface_states_above_valence_top_eV": 0.11, "tensile_surface_stress_averaged_over_directions_N_per_m": 0.6, "outer_atoms_move_out_from_slab_middle_A": {"S": -0.09}}, "ground_state": {"method": "r²SCAN", "program": "our DFT code", "energy_above_hull_meV_per_atom": 0, "magnetic_order_without_4f_moments": "none"}, "notes_on_the_results": {"notes": ["The remaining notes are on the crystal's structure and ground state.", "At its size, the gap in r²SCAN is typically 20 to 40% too narrow, by our tests, and can be under half the real one."]}, "run_times": {"this_property": ["The learned potential PET-OMat, first guess at the structure, which DFT may not use (40 atoms): 9 s on 4 vCPUs (AMD EPYC).", "The learned potential PET-OMat, screening and relaxations of candidate slabs, 6 runs: from 7 s (at most 128 atoms) to 10 min (at most 128 atoms, 12 faces) on 16 vCPUs (AMD EPYC), summing to 20 min.", "Our DFT code, r²SCAN relaxation in a fixed cell, 5 runs (cell with vacuum): from 27 s (40 atoms, 12 k-points, 6 steps) to 16 min (160 atoms, 9 k-points, 7 steps) on 16 vCPUs, summing to 32 min.", "Our DFT code, r²SCAN single point, 26 runs: from 36 s (40 atoms, 42 k-points) to 25 min (120 atoms, 28 k-points, cell with vacuum) on 16 vCPUs (Intel Xeon), summing to 2.7 h.", "Our DFT code, r²SCAN single point (40 atoms, 8 k-points, cell with vacuum): 77 s on 4 vCPUs (Intel Xeon).", "Our DFT code, r²SCAN single point, 4 runs (cell with vacuum): from 13 min (160 atoms, 28 k-points) to 32 min (240 atoms, 15 k-points) on 32 vCPUs (Intel Xeon), summing to 90 min.", "Our DFT code, r²SCAN single point with band energies, 2 runs: 32 s (40 atoms, 24 k-points, bands at 1 k-point) and 5.2 min (80 atoms, 21 k-points, bands at 21 k-points, cell with vacuum) on 16 vCPUs (Intel Xeon).", "Our DFT code, HSE06 single point, 2 runs: 3.7 min (40 atoms, 6 k-points) and 3.2 h (80 atoms, 5 k-points, cell with vacuum) on 32 vCPUs (Intel Xeon).", "Our DFT code, HSE06 single point (40 atoms, 8 k-points, cell with vacuum): 31 min on 16 vCPUs (Intel Xeon).", "Together these used 220 vCPU-hours.", "These runs were for 8 cuts of its faces together."]}}